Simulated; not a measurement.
{"formula": "Ti6C5", "space_group": "C2/m", "property": "optical response and colour of a metal", "method": {"name": "r²SCAN", "program": "dft", "known_error": "In our tests on 21 metals, its reflectance near 633 nm missed the measured one by 4 percentage points in the median, but by 19 to 28 in copper, TiN and AuAl₂, and in an earlier test by 38 in VN."}, "notes": ["The spectrum is that of independent particles, without local fields or spin–orbit coupling. The free electrons' damping isn't calculated, but taken as 0.1 eV. The transitions between bands are smeared by 0.1 eV, and their lifetimes, which would smooth peaks and dips, are left out.", "A reflectance is a flat surface's at normal incidence, and the colour is that of its mirror reflection in daylight. They and ε are means over polarisations. The film is free-standing and has that mean ε, and the sunlight is AM1.5G. The sphere is far smaller than the wavelength, and a value for a range is a mean over photon energy.", "The lowest plasmon is taken as the first energy at which ε₁ rises through zero with an ε₂ under 2, or under 5 if that zero is sharp. The strongest peak of energy loss can lie far higher. Over 8 eV ε₁ often grazes zero, so the plasmon can be many eV wide, and another zero could have counted. Its energy hasn't been tested against measurement."], "values": {"unscreened_plasma_energy_of_free_electrons_eV": 3.44, "least_unscreened_plasma_energy_over_polarisations_eV": 3.16, "polarisation_of_plasmon_and_onset": "in the direction in which the crystal conducts best", "lowest_plasmon_eV": 11.68, "interband_onset_eV": null, "reflectance_percent": {"450 nm": 45, "550 nm": 48, "633 nm": 47, "650 nm": 47}, "permittivity_at_633_nm": {"ε1": 9.2, "ε2": 19}, "interband_ε2": {"0.5 eV": 25, "0.75 eV": 25, "1 eV": 22, "1.25 eV": 16, "1.5 eV": 16, "2 eV": 19, "3 eV": 16, "5 eV": 11}, "colour_CIELAB": {"L*": 74, "a*": -1, "b*": 2, "C*": 2}, "sunlight_absorbed_by_an_opaque_piece_percent": 51, "daylight_through_a_10_nm_film_percent": 25, "width_of_hyperbolic_range_eV": 0.0, "absorption_of_a_small_sphere_in_water_um2_per_um3": {"400 to 700 nm": 12, "700 to 1350 nm": 5.7}, "mean_interband_ε2_from_800_to_2500_nm": 21}, "structure": {"cell": {"a": 5.316, "b": 9.181, "c": 5.313, "beta": 109.61}, "sites": [["Ti", "4i", 0.2369, 0, 0.7637], ["Ti", "8j", 0.2389, 0.1755, 0.2455], ["C", "2a", 0, 0, 0], ["C", "4g", 0, 0.3333, 0], ["C", "4h", 0, 0.1667, 0.5]], "relaxed_in": "r²SCAN", "starting_structure": "a calculated one, made by putting other elements into a structure from the Materials Project or the Crystallography Open Database and relaxing it with the learned potential PET-OMat"}, "ground_state": {"method": "r²SCAN", "program": "dft", "energy_above_hull_meV_per_atom": 0, "magnetic_order": "none"}, "notes_on_the_results": {"notes": ["The free electrons' plasma energy is 3.44 eV (3.7 along b, 3.4 at 15° from a and 3.2 at 35° from c). The plasmon is given for light polarised in the direction in which the crystal conducts best. That polarisation's ε₁ first rises through zero at 0.76 eV, but with an ε₂ of 23 that is too damped to count as a plasmon. The lowest zero that is sharp, or has little loss, is the plasmon at 11.68 eV.", "Up to 8 eV, the mean ε₂ of the transitions between bands has a local peak of 8.8 at 7.1 eV. For light polarised in the direction in which the crystal conducts best, the ε₂ of the transitions between bands is already over 1 at 0.3 eV, the lowest energy that is looked at, so no onset is given. A clear window, in which it stays under 1 just above the plasmon, is looked for only where the plasmon lies under 5 eV.", "At 633 nm, depending on the polarisation, the reflectance runs from 46 to 51%, a contrast of 5 points.", "The absorption of a small sphere of it in water has no strong, clear peak between 0.5 and 5 eV, but rises to 42 μm² per μm³ by 5 eV. The sphere's plasmon needs ε₁ near −3.5 and a small ε₂.", "From 0.84 eV to 1.16 eV, ε₁ is negative for one polarisation and positive for another, and that is the widest of several such stretches. But to count as hyperbolic it has to be larger in size than ε₂ in both, and no such range is 0.05 eV wide. Within that stretch it comes nearest at 1.04 eV, where ε is −2.0 + 24i perpendicular to the bc plane and 4.6 + 19i along b."]}, "run_times": {"this_property": ["r²SCAN single point with independent-particle optics (11 atoms, 8×8×8 k-mesh, 71 empty bands): 5.8 min on 16 vCPUs (AMD EPYC)."]}}